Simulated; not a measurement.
{"molecule": "Ti(OMe)3", "what": "How trimethoxotitanium ionises, takes up an electron and breaks into ions, in the gas", "formula": "C3H9O3Ti", "ligands": {"OMe": "methoxo"}, "about": "Each species is calculated as one molecule in vacuum, in its lowest form found. Molecules are chosen to fill series, and some have never been made.", "series": ["The ions of M(OMe)3, in the gas", "The ions of Ti(OMe)2X, in the gas", "The ions of TiX3, in the gas", "The ions of TiCl₃₋ₙ(OMe)ₙ, in the gas", "The ions of Ti(OMe)ₙ, in the gas", "Ions by the loss of OMe from M(OMe)3, in the gas", "Ions by the loss of OMe from Ti(OMe)2X, in the gas", "Ions by the loss of X from Ti(OMe)2X, in the gas", "Ions by the loss of X from TiX3, in the gas", "Ions by the loss of OMe from TiCl₃₋ₙ(OMe)ₙ, in the gas", "Ions by the loss of OMe from Ti(OMe)ₙ, in the gas"], "method": {"program": "PySCF 2.15.1, with density fitting. Our own code converges most of its orbitals, by direct minimisation, moves the atoms, and does some of its sums in a faster order.", "structures": "Relaxed in ωB97X-D3(BJ) and def2-TZVP (def2-SVP on C and H past 12 atoms), with core potentials beyond Kr, and with diffuse s and p functions for an anion. Differences of its forces gave the harmonic vibrations. Hirshfeld's charges and spins rest on spherical, spin-restricted Hartree–Fock atoms in their ground configurations, with fractional fillings.", "search": "A neutral's shapes, conformers and spins were searched with the learned potential OrbMol-v2, and then with DFT. Each ion was relaxed in its likely spins, first in def2-SVP, from the neutral's structure, from forms that the potential proposed and, with up to 8 atoms, from stretched and bent ones. It's the lowest form that any start reached, even if its bonds changed. Other isomers weren't searched for, and may lie lower.", "energies": "Differences of single points on those structures, with all electrons and scalar relativity (X2C), in x2c-TZVPPall with diffuse s, p and d functions (on H, x2c-TZVPall with a diffuse s). Each electronic state is the lowest found in ωB97X-D3(BJ), and the other methods start from it. Open shells are unrestricted, and so is a singlet where that was found to lower it. The main method is ωB97M-V, whose VV10 term is added after convergence, and B2GP-PLYP is a double hybrid. Each species has the spin that is lowest in ωB97M-V, unless all three other functionals put another lower. PBE0, and r²SCAN more so, tend to spread a hole or an extra electron too widely, which makes such ions too stable. An anion counts only if it holds its electron, in ωB97M-V and at its own structure, since the energy of one that doesn't depends on the basis.", "CCSD(T)": "On BHandHLYP's determinant of the same state, in x2c-QZVPPall with diffuse s to f functions (on H, x2c-TZVPPall with diffuse s and p). The empty orbitals are cut to the natural ones with fillings over about 10⁻⁴, and MP2 adds the rest. The valence is correlated, with the outer core of groups 1 to 12 and the filled d shell of groups 13 and 14. It isn't extrapolated to a complete basis.", "shared_terms": "Every method's value includes the same spin–orbit shift, from two-component X2C with Boettger's screening, in a split-valence basis, with 30% exact and 70% non-collinear Slater exchange, whose spin part is scaled where a transition metal's spin would otherwise change. In tests that scaling itself lowered a state by up to 0.14 eV (2% of an ionisation energy), and which states had it isn't recorded. The shift can also miss much of a degenerate level's lowering, which matters most in small radicals of heavy metals. Adiabatic values and thresholds are for 0 K, with the same unscaled zero-point energies. Vertical ones have none. An affinity is positive where the anion lies below the neutral.", "neutrals_whose_search_was_refined_in_PBE0-D3(BJ)_in_dft": ["Ti(OMe)3", "Ti(OMe)2", "OCH3"]}, "checks_against_measurements": ["On 24 measured vertical ionisation energies of transition metals' compounds (d⁰ and d¹⁰ halides and oxides, metallocenes and two carbonyls), ωB97M-V is off by a mean of 0.22 eV (2.3%), which passes the limit of 5% that was set beforehand, as do its trends. It had no case like this one, so this counts as unchecked.", "On 23 measured adiabatic ionisation energies of transition metals' compounds (small oxides, carbonyls, Cp compounds and three monofluorides), ωB97M-V is off by a mean of 0.22 eV (2.9%), which passes the limit of 5% that was set beforehand, as do its trends. It had no case like this one, so this counts as unchecked.", "On 36 measured adiabatic electron affinities of transition metals' compounds (mostly oxides and carbonyls, with only two halides), ωB97M-V is off by a mean of 0.20 eV (9.8%), which passes the limit of 12% that was set beforehand, as do its trends. It had no case like this one, so this counts as unchecked.", "On 14 measured vertical detachment energies (two thirds of them of metal halides' closed-shell anions), ωB97M-V is off by a mean of 0.13 eV (2.7%), but that is too few to judge. It gave no value for 1 more. Its mean signed error is -2.0%, and its largest is 0.22 eV. Its differences between related molecules are 17% off, and 5 of the 5 that are clearly not zero have the right sign. The other methods' mean errors are PBE0-D3(BJ) 11.1% on 14, r²SCAN-D4 15.0% on 14, B2GP-PLYP-D3(BJ) 5.4% on 14, CCSD(T) 1.2% on 14.", "On 16 measured thresholds of dissociative ionisation (of halomethanes, three hydrides and three carbonyls), ωB97M-V is off by a mean of 0.25 eV (2.1%), which passes the limit of 3% that was set beforehand, as do its trends. It had no case like this one, so this counts as unchecked.", "Vertical affinities and the other thresholds have no check of their own."], "check_of_the_search": "120 of these molecules, of up to 25 atoms, were drawn at random and calculated again from other starts, with twice the search. Of 63 main-group ones, 59 kept their ionisation energies and adiabatic affinity within 0.05 eV (about 0.5% of an ionisation energy), and in 1 a value changed by over 0.2 eV or only one search found the ion. Of 57 with a transition metal, 54 kept their ionisation energies and adiabatic affinity within 0.05 eV (about 0.5% of an ionisation energy), and in none a value changed by over 0.2 eV or only one search found the ion.", "check_in_a_second_code": "Psi4 1.11 repeated ωB97M-V's single points for 56 small molecules drawn at random, from its own first guess and with no search for the electronic state. Of 99 adiabatic ionisation energies and affinities, 88 agree within 0.02 eV (about 0.2% of an ionisation energy, or 1% of an affinity), and 9 differ by over 0.1 eV. In 8 of those Psi4's total energies are the higher, as they would be if it stopped in a higher state. The median difference is 0.3 meV. ", "doubts": ["Some of these results are doubtful; see the notes after them."], "ionisation": {"vertical_ionisation_energy": {"eV": {"ωB97M-V": 7.06, "PBE0-D3(BJ)": 6.89, "r²SCAN-D4": 6.6, "B2GP-PLYP-D3(BJ)": 6.64, "CCSD(T)": 6.8}, "agreement": "They agree on its sign, and span 0.46 eV (7% of ωB97M-V's).", "of_which_eV": {"spin–orbit": 0.0}}, "adiabatic_ionisation_energy": {"eV": {"ωB97M-V": 6.77, "PBE0-D3(BJ)": 6.63, "r²SCAN-D4": 6.4, "B2GP-PLYP-D3(BJ)": 6.43, "CCSD(T)": 6.56}, "agreement": "They agree on its sign, and span 0.37 eV (5% of ωB97M-V's).", "of_which_eV": {"zero-point": 0.05, "spin–orbit": 0.0}}, "the_ion's_relaxation_from_the_neutral's_structure_in_ωB97M-V_eV": -0.34, "the_orbital_that_is_emptied_in_ωB97M-V": {"percent_on": {"Ti 3d": 76, "Ti 4s": 17, "beyond the free atoms' filled and partly filled shells": 5}, "rms_radius_Å": 1.2, "without_that_electron_it_is_a": "singlet"}}, "attachment": {"adiabatic_electron_affinity": {"eV": {"ωB97M-V": 0.06, "PBE0-D3(BJ)": -0.09, "r²SCAN-D4": -0.05, "B2GP-PLYP-D3(BJ)": -0.03, "CCSD(T)": 0.12}, "agreement": "They disagree on its sign, and span 0.21 eV (350% of ωB97M-V's).", "of_which_eV": {"zero-point": 0.08, "spin–orbit": 0.0}}, "anion's_vertical_detachment_energy": {"eV": {"ωB97M-V": 0.15, "PBE0-D3(BJ)": 0.0, "r²SCAN-D4": 0.03, "B2GP-PLYP-D3(BJ)": 0.08, "CCSD(T)": 0.24}, "agreement": "They leave its sign open, as one is within 0.05 eV of zero, and span 0.24 eV (160% of ωB97M-V's).", "of_which_eV": {"spin–orbit": 0.0}}, "the_extra_electron's_orbital_in_the_relaxed_anion_in_ωB97M-V": {"percent_on": {"Ti 3d": 65, "Ti 4s": 30, "beyond the free atoms' filled and partly filled shells": 4}, "rms_radius_Å": 1.9, "without_that_electron_it_is_a": "doublet"}, "notes": ["At the neutral's structure, Ti(OMe)3⁻ isn't bound in these calculations, so no vertical affinity is given."]}, "breaking": {"a_threshold_is": "The least energy that an electron has to bring, for two parts at rest in their lowest forms. An ion can appear later than that, since no barrier or rate of breaking is calculated, and attachment happens only at the molecule's resonances, which aren't calculated either. A negative threshold means that the step gives out energy. To break a bond into neutrals or an ion pair, an electron usually has to excite the molecule first, which can take several eV more than the energy given. Only the breaks that are listed were calculated, and another, such as one within a ligand or the loss of H2 or HX, may need less.", "breaks": [{"parts": [{"species": "Ti(OMe)2", "name": "dimethoxotitanium", "spins": {"Ti(OMe)2": "triplet", "Ti(OMe)2⁺": "doublet", "Ti(OMe)2⁻": "doublet"}, "in_ωB97M-V_eV": {"adiabatic ionisation energy": 6.35, "adiabatic electron affinity": 0.58}}, {"species": "OCH3", "name": "methoxy radical", "spins": {"OCH3": "doublet", "OCH3⁺": "singlet", "OCH3⁻": "singlet"}, "in_ωB97M-V_eV": {"adiabatic ionisation energy, to OCH3⁺ (rearranged)": 7.17, "adiabatic electron affinity": 1.46}, "notes": ["OCH3⁺ has 1 stretched or broken C–H bond (1.89 Å) and 1 new O–H contact at a bonding distance (0.98 Å).", "In the search's def2-SVP, the lowest form with the neutral's bonds is a triplet 3.5 eV higher, which may not be a minimum."]}], "thresholds": [{"bond dissociation energy at 0 K": "Ti(OMe)3 → Ti(OMe)2 + OCH3", "eV": {"ωB97M-V": 4.54, "PBE0-D3(BJ)": 4.44, "r²SCAN-D4": 4.56, "B2GP-PLYP-D3(BJ)": 4.64, "CCSD(T)": 4.83}, "agreement": "They agree on its sign, and span 0.39 eV (9% of ωB97M-V's).", "of_which_eV": {"zero-point": -0.13, "spin–orbit": 0.0}}, {"dissociative ionisation": "e⁻ + Ti(OMe)3 → Ti(OMe)2⁺ + OCH3 + 2 e⁻", "eV": {"ωB97M-V": 10.89, "PBE0-D3(BJ)": 10.82, "r²SCAN-D4": 10.89, "B2GP-PLYP-D3(BJ)": 10.98, "CCSD(T)": 11.21}, "agreement": "They agree on its sign, and span 0.39 eV (4% of ωB97M-V's).", "of_which_eV": {"zero-point": -0.1, "spin–orbit": 0.0}, "dissociation_energy_of_Ti(OMe)3⁺_into_these_in_ωB97M-V_eV": 4.12}, {"dissociative ionisation": "e⁻ + Ti(OMe)3 → Ti(OMe)2 + OCH3⁺ (rearranged) + 2 e⁻", "eV": {"ωB97M-V": 11.72, "PBE0-D3(BJ)": 11.81, "r²SCAN-D4": 12.0, "B2GP-PLYP-D3(BJ)": 11.82, "CCSD(T)": 11.98}, "agreement": "They agree on its sign, and span 0.28 eV (2% of ωB97M-V's).", "of_which_eV": {"zero-point": -0.02, "spin–orbit": 0.0}, "dissociation_energy_of_Ti(OMe)3⁺_into_these_in_ωB97M-V_eV": 4.95}, {"dissociative attachment": "e⁻ + Ti(OMe)3 → Ti(OMe)2⁻ + OCH3", "eV": {"ωB97M-V": 3.96, "PBE0-D3(BJ)": 4.05, "r²SCAN-D4": 4.21, "B2GP-PLYP-D3(BJ)": 4.25, "CCSD(T)": 4.26}, "agreement": "They agree on its sign, and span 0.30 eV (8% of ωB97M-V's).", "of_which_eV": {"zero-point": -0.17, "spin–orbit": 0.0}, "dissociation_energy_of_Ti(OMe)3⁻_into_these_in_ωB97M-V_eV": 4.02}, {"dissociative attachment": "e⁻ + Ti(OMe)3 → Ti(OMe)2 + OCH3⁻", "eV": {"ωB97M-V": 3.08, "PBE0-D3(BJ)": 3.07, "r²SCAN-D4": 3.17, "B2GP-PLYP-D3(BJ)": 3.15, "CCSD(T)": 3.29}, "agreement": "They agree on its sign, and span 0.22 eV (7% of ωB97M-V's).", "of_which_eV": {"zero-point": -0.16, "spin–orbit": 0.0}, "dissociation_energy_of_Ti(OMe)3⁻_into_these_in_ωB97M-V_eV": 3.14}, {"ion pair": "e⁻ + Ti(OMe)3 → Ti(OMe)2⁺ + OCH3⁻ + e⁻", "eV": {"ωB97M-V": 9.43, "PBE0-D3(BJ)": 9.45, "r²SCAN-D4": 9.5, "B2GP-PLYP-D3(BJ)": 9.48, "CCSD(T)": 9.66}, "agreement": "They agree on its sign, and span 0.23 eV (2% of ωB97M-V's).", "of_which_eV": {"zero-point": -0.13, "spin–orbit": 0.0}}]}], "notes": ["In ωB97M-V the lowest dissociative ionisation here is e⁻ + Ti(OMe)3 → Ti(OMe)2⁺ + OCH3 + 2 e⁻, at 10.89 eV. It's the lowest in the other methods too.", "In ωB97M-V the lowest dissociative attachment here is e⁻ + Ti(OMe)3 → Ti(OMe)2 + OCH3⁻, at 3.08 eV. It's the lowest in the other methods too."]}, "structures": [{"species": "Ti(OMe)3", "spin": "doublet", "⟨S²⟩_in_ωB97M-V": 0.75, "in_ωB97X-D3(BJ)": {"parts": [{"part": "Ti", "count": 1, "Hirshfeld_charge_e": 0.59, "Hirshfeld_spin": 0.98}, {"part": "OMe", "count": 3, "distances_Å": {"Ti–O": 1.798}, "Hirshfeld_charge_e": -0.2, "Hirshfeld_spin": 0.01}], "angles_degrees": {"O–Ti–O": [120]}, "zero_point_energy_eV": 3.392, "atoms_Å": "Ti 0.000 0.000 0.000; C -2.963 -1.019 0.611; O -1.666 -0.568 0.367; H -2.962 -1.804 1.388; H -3.412 -1.441 -0.306; H -3.605 -0.191 0.960; C 1.348 -0.726 -2.801; O 0.759 -0.405 -1.579; H 0.840 -1.588 -3.268; H 2.414 -0.983 -2.666; H 1.287 0.129 -3.498; C 1.610 1.722 2.153; O 0.909 0.972 1.210; H 1.510 2.801 1.943; H 2.685 1.467 2.136; H 1.225 1.532 3.171"}}, {"species": "Ti(OMe)3⁺", "spin": "singlet", "spins_relaxed": ["singlet", "triplet"], "starts_relaxed": {"by the learned potential": 32, "by DFT": 3}, "in_ωB97X-D3(BJ)": {"parts": [{"part": "Ti", "count": 1, "Hirshfeld_charge_e": 0.98}, {"part": "OMe", "count": 3, "distances_Å": {"Ti–O": 1.726}, "Hirshfeld_charge_e": 0.01}], "angles_degrees": {"O–Ti–O": [116]}, "zero_point_energy_eV": 3.444, "atoms_Å": "Ti 0.000 0.000 0.000; C -2.485 -0.676 1.793; O -1.276 -0.380 1.098; H -3.171 -1.207 1.119; H -2.936 0.265 2.139; H -2.239 -1.310 2.657; C 1.017 2.956 0.286; O 0.683 1.579 0.135; H 0.353 3.411 1.034; H 0.904 3.459 -0.685; H 2.062 3.022 0.620; C -0.323 -0.925 -2.982; O -0.149 -0.635 -1.597; H 0.027 -0.071 -3.579; H -1.388 -1.117 -3.174; H 0.266 -1.821 -3.223"}}, {"species": "Ti(OMe)3⁻", "spin": "singlet", "spins_relaxed": ["singlet", "triplet"], "electronic_energies_of_other_low_spins_over_this_one_eV": {"triplet": {"ωB97M-V": 0.28, "PBE0-D3(BJ)": 0.11, "r²SCAN-D4": 0.24, "B2GP-PLYP-D3(BJ)": 0.32}}, "starts_relaxed": {"by the learned potential": 56, "by DFT": 5}, "in_ωB97X-D3(BJ)": {"parts": [{"part": "Ti", "count": 1, "Hirshfeld_charge_e": 0.1}, {"part": "OMe", "count": 3, "distances_Å": {"Ti–O": 1.851}, "Hirshfeld_charge_e": -0.37}], "angles_degrees": {"O–Ti–O": [120]}, "zero_point_energy_eV": 3.315, "atoms_Å": "Ti 0.000 0.000 0.000; C -2.721 -0.885 1.425; O -1.631 -0.596 0.640; H -2.674 -0.378 2.413; H -2.808 -1.975 1.625; H -3.671 -0.565 0.943; C 0.747 -1.106 -2.908; O 0.584 -0.518 -1.678; H 1.673 -1.721 -2.953; H 0.819 -0.350 -3.721; H -0.099 -1.779 -3.168; C 2.061 1.869 1.580; O 1.059 1.091 1.052; H 1.694 2.882 1.856; H 2.902 2.013 0.868; H 2.492 1.418 2.501"}}], "notes_on_the_results": {"doubts": ["CCSD(T) is unsure, since its triples move it by 0.63 eV for the vertical ionisation energy.", "In the reference determinant of B2GP-PLYP-D3(BJ), Ti(OMe)2⁻ is a mixture of spins (⟨S²⟩ is 1.08, against 0.75 for a pure doublet), which makes B2GP-PLYP-D3(BJ) less sure.", "Ti(OMe)3⁻ holds its electron so weakly that more diffuse functions might bind it markedly more."]}, "run_times": ["ωB97X-D3(BJ) relaxations of a neutral species, with its vibrations, and its single points in four functionals and with spin–orbit coupling, and its ions at that structure, its Hartree–Fock orbitals and its dipole in small fields, in PySCF (16 atoms): 1,446 s on 8 vCPUs (AMD EPYC).", "CCSD(T) in a quadruple-zeta basis, in PySCF, 5 runs (16 atoms): 811 to 8,669 s each on 32 vCPUs (AMD EPYC, Intel Xeon).", "search over the ions' shapes, conformers and spins, with the learned potential OrbMol-v2, 3 runs (5 to 16 atoms): 25 to 73 s each on 4 vCPUs (AMD EPYC, Intel Xeon).", "ωB97X-D3(BJ) relaxations of a cation, with its vibrations, and its single points in four functionals and with spin–orbit coupling, in PySCF (16 atoms): 727 s on 8 vCPUs (Intel Xeon).", "ωB97X-D3(BJ) relaxations of an anion, with its vibrations, and its single points in four functionals and with spin–orbit coupling, in PySCF (16 atoms): 1,359 s on 8 vCPUs (AMD EPYC).", "ωB97X-D3(BJ) relaxations of a neutral species, with its vibrations, and its single points in four functionals and with spin–orbit coupling, and its ions at that structure, its Hartree–Fock orbitals and its dipole in small fields, in PySCF, 2 runs (5 to 11 atoms): 64 to 1,536 s each on 4 vCPUs (AMD EPYC).", "CCSD(T) in a quadruple-zeta basis, in PySCF, 6 runs (11 atoms): 862 to 3,225 s each on 16 vCPUs (AMD EPYC).", "ωB97X-D3(BJ) relaxations of a cation, with its vibrations, and its single points in four functionals and with spin–orbit coupling, in PySCF, 2 runs (5 to 11 atoms): 71 to 902 s each on 4 vCPUs (AMD EPYC, Intel Xeon).", "ωB97X-D3(BJ) relaxations of an anion, with its vibrations, and its single points in four functionals and with spin–orbit coupling, in PySCF, 2 runs (5 to 11 atoms): 70 to 1,983 s each on 4 vCPUs (AMD EPYC, Intel Xeon).", "CCSD(T) in a quadruple-zeta basis, in PySCF, 3 runs (5 atoms): 11 to 30 s each on 4 vCPUs (AMD EPYC)."]}